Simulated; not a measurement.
{"fragment": "CHCCC", "formula": "C4H", "face": "ScSi(010)", "about": "Part of a network of reactions for the thermal atomic layer deposition of ScSi on itself. The slab was cut from the crystal at rev-vdW-DF2's lattice (a = 3.975, b = 9.870, c = 3.658 Å), and is 7.6 Å thick, with its lowest 50% of atoms held and Sc and Si outermost. In rev-vdW-DF2 it had the lowest surface energy of 26 endings of 9 low-index faces that aren't polar, each in its smallest cell, at chemical potentials midway between those of the film's equilibria with its two neighbouring solids. In rev-vdW-DF2's tests of this slab with Cl, CO and an adatom, a finer k-mesh than the energies' moved an energy of adsorption by up to 0.01 eV (0.6%), a wider cell (where the site was the same) by 0.007 eV (0.3%), and more held layers by 0.02 eV (1.1%), where the percentages are of those energies' mean size. Its low work function can bring the program's warning of density in the vacuum, but 7.5 Å more vacuum moved the energies of HN(CH₃)₂, CH₃ and Br by at most 0.001 eV (0.1% of their binding).", "method": "Plane-wave PAW DFT. rev-vdW-DF2 made the structures and vibrations, from starts that learned potentials proposed, and r²SCAN+rVV10, optB88-vdW and RPBE are single points on those structures. optB88-vdW is close kin to rev-vdW-DF2, so their agreement shows little, and RPBE has no dispersion, so it binds large fragments too weakly. A star marks what is adsorbed. Each fragment is alone in its cell on a clean face, where a film that grows is crowded and rough. Energies are electronic, with no zero-point energy unless they say so. The slab is Sc32Si32, with its lowest 32 atoms held, in a cell of 1.16 nm² by 25 Å, with a dipole correction. Its k-mesh is 2×2 shifted for structures and 3×3 for energies, which are extrapolated from a Gaussian smearing of 0.2 eV. Each energy had a search for lower electronic states. rev-vdW-DF2's also tested for a magnet, and the other methods have spin only where it found one. Free molecules and solids were relaxed in rev-vdW-DF2 too, in cells and meshes of their own, and each method has one cutoff for them and the slab. Atoms count as bonded within 1.22 times the sum of their covalent radii plus 0.1 Å, and hollows of different stacking aren't told apart. Wavenumbers are with the slab held still, so by the reduced mass the stretch of a bond to one of its atoms is too low, by up to about half where that atom is much the lighter.", "search": "The learned potential PET-MAD relaxed 112 starts, which were made by docking it at random sites. It then tried 64 changes to the lowest. Another learned potential relaxed 144 more starts. DFT relaxed 5 of the proposed structures.", "known_errors": ["Against 9 binding energies of H, O and small molecules on Ru, Rh and Ir, derived from measurements, the mean absolute error was 0.33 eV (29% of the mean size) in rev-vdW-DF2, 0.49 (43%) in r²SCAN+rVV10, 0.33 (29%) in optB88-vdW and 0.29 (25%) in RPBE. In rev-vdW-DF2, all of them were too strong. RPBE's error is mostly that of NH₃ and two alkanes, which it binds too weakly or not at all. In rev-vdW-DF2, 7 differences between them of over 0.2 eV (0.61 on average) were 25% off, and 100% had the right sign. So rev-vdW-DF2 missed our pass mark (0.2 eV and 25%, with differences under 50% off and 85% right in sign). Trends between faces are barely tested. No measured case had a halogen, a precursor or a large ligand, or was on Mo or a compound.", "A random 75 early fragments were searched again, about three times as hard and from another seed. In rev-vdW-DF2 that found a state over 0.1 eV lower (3% of a mean formation energy) in 6 of them, by at most 0.8 eV. The larger ones among them had had about 50 to 65 starts on PET-MAD, where later ones have 112."], "first_starts_that_became_something_else_on_PET-MAD": {"cyclo[CCCCH]*": 1}, "formation_energy_eV": {"reaction": "4 CH4(g) → CHCCC* + 7.5 H2(g)", "rev-vdW-DF2": 6.27, "r²SCAN+rVV10": 6.97, "optB88-vdW": 6.08, "RPBE": 7.25, "range": "1.17 eV, 18% of their mean size (0.89 eV without RPBE)", "signs": "agree"}, "in_rev-vdW-DF2": {"bonded": "C to 2 Sc and 1 Si; C to 2 Sc; C to 1 Sc (×2)", "bonds_to_the_slab_Å": {"C1–Si(s)": [1.93], "C1–Sc(s)": [2.19, 2.55], "C2–Sc(s)": [2.39, 2.47], "C3–Sc(s)": [2.3], "C4–Sc(s)": [2.22]}, "own_bonds_Å": {"C1–C2": 1.41, "C2–C3": 1.33, "C3–C4": 1.31, "C4–H5": 1.09}, "bader_charge_e": -2.37, "bader_charges_e": {"C1": -1.25, "C2": -0.46, "C3": -0.37, "C4": -0.34, "H5": 0.05}, "work_function_eV": {"clean": 2.93, "with_it": 3.63}, "d_band_centre_of_the_bonded_atoms_when_clean_eV": 1.38, "largest_move_of_a_slab_atom_Å": 0.38, "wavenumbers_cm-1": "92 155 224 278 328 337 456 525 557 627 831 910 1361 1762 3103", "poses_and_their_eV_above_it_on_the_structures_mesh": [["C to 2 Sc and 1 Si; C to 2 Sc; C to 1 Sc (×2)", 0.0], ["C to 2 Sc and 1 Si (×2); C to 2 Sc (×2)", 0.07], ["C to 2 Sc and 1 Si; C to 2 Sc (×2); C to 1 Sc", 0.09], ["C to 2 Sc (×3); C to 2 Sc and 1 Si", 0.13], ["C to 2 Sc (×2); C to 2 Sc and 1 Si (×2)", 0.23]], "structure_Å": "C1 0.00 0.00 1.05; C2 -1.22 0.44 1.60; C3 -2.28 0.12 2.34; C4 -3.54 -0.22 2.44; H5 -4.17 -0.30 3.33; Si(s) -0.51 -0.20 -0.80; Sc(s) 1.98 -0.16 0.13; Sc(s) -0.72 2.28 0.17; Sc(s) -3.20 -0.15 0.25"}, "run_times": ["a search for a fragment's poses with the learned potential PET-MAD (69 atoms): 366 s on 16 vCPUs (AMD EPYC).", "relaxations with a learned potential, and not DFT (69 atoms): 26 s on one shared H100.", "rev-vdW-DF2 relaxation of a slab, 6 runs (64 to 69 atoms): 53 to 193 s each on 16 vCPUs (AMD EPYC, Intel Xeon).", "rev-vdW-DF2 single point on a slab, with a search for lower electronic states, 4 runs (64 to 69 atoms): 26 to 809 s each on 16 vCPUs (AMD EPYC, Intel Xeon).", "r²SCAN+rVV10 single point on a slab, with a search for lower electronic states, 2 runs (64 to 69 atoms): 99 to 111 s each on 16 vCPUs (AMD EPYC).", "optB88-vdW single point on a slab, with a search for lower electronic states, 2 runs (64 to 69 atoms): 34 to 44 s each on 16 vCPUs (AMD EPYC).", "RPBE single point on a slab, with a search for lower electronic states, 2 runs (64 to 69 atoms): 48 to 72 s each on 16 vCPUs (Intel Xeon).", "rev-vdW-DF2 force constants of an adsorbate by finite differences in the DFT code (69 atoms): 572 s on 16 vCPUs (AMD EPYC)."]}